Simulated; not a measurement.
{"formula": "C6H12N10O3", "space_group": "P-1", "property": "spin–orbit splittings at the band edges", "method": {"name": "r²SCAN with spin–orbit coupling", "program": "dft", "known_error": "In our tests on 11 semiconductors with no atom heavier than tellurium, r²SCAN's split-off energies were typically 5% under the measured ones (in Carrier and Wei, arXiv:cond-mat/0403409), while its gaps are usually too narrow, and its spin splittings have had only one test against measurement (Sakano et al., arXiv:1205.3005)."}, "notes": ["The bands, and so the gap, were made self-consistent with spin–orbit coupling, with no atom moved.", "The crystal has an inversion, which with time reversal keeps every level twofold, so no band's spins are split.", "Coordinates of k are in the reciprocal axes of the conventional cell.", "The remaining notes are on the crystal's structure and ground state.", "In a crystal of molecules, the gap in r²SCAN+rVV10 was typically 35 to 45% narrower than by G₀W₀ in our tests."], "caution": "The crystal's structure or ground state is in some doubt; see the notes after the results.", "values": {"r²SCAN_gap_without_the_coupling_eV": 4.09, "r²SCAN_gap_with_the_coupling_eV": 4.09, "valence_top_at": "near k = (0.5, 0.42, 0)", "conduction_bottom_at": "Γ", "valence_spin_splitting_meV": 0, "valence_spin_splitting_coefficient_α_eV_Å": 0, "conduction_spin_splitting_meV": 0, "conduction_spin_splitting_coefficient_α_eV_Å": 0}, "structure": {"cell": {"a": 5.471, "b": 8.903, "c": 12.302, "alpha": 93.16, "beta": 77.69, "gamma": 75.37}, "sites": [["C", "2i", 0.0853, 0.281, 0.4278], ["C", "2i", 0.1028, 0.1193, 0.5642], ["C", "2i", 0.2025, 0.6459, 0.0813], ["C", "2i", 0.0812, 0.7509, 0.9077], ["C", "2i", 0.2758, 0.6816, 0.4306], ["C", "2i", 0.2524, 0.8641, 0.9006], ["H", "2i", -0.1081, 0.8121, 0.8947], ["H", "2i", 0.1186, 0.4183, 0.3004], ["H", "2i", 0.1377, 0.9785, 0.6886], ["H", "2i", 0.2341, 0.8431, 0.3107], ["H", "2i", 0.3022, 0.9241, 0.1286], ["H", "2i", 0.1725, 0.6525, 0.8426], ["H", "2i", 0.4026, 0.6501, 0.0621], ["H", "2i", 0.3851, 0.2572, 0.2918], ["H", "2i", 0.4446, -0.0022, 0.2042], ["H", "2i", 0.4146, 0.9472, 0.581], ["H", "2i", 0.3773, 0.4812, 0.5871], ["H", "2i", 0.402, 0.3678, 0.6992], ["O", "2i", 0.3031, 0.9465, 0.2073], ["O", "2i", 0.2986, 0.9178, 0.9863], ["O", "2i", 0.3334, 0.8917, 0.8013], ["N", "2i", 0.0771, 0.6004, 0.1719], ["N", "2i", 0.037, 0.6926, 0.0159], ["N", "2i", 0.1472, 0.8033, 0.3841], ["N", "2i", 0.1952, 0.3233, 0.9334], ["N", "2i", 0.1627, 0.6374, 0.5255], ["N", "2i", 0.1689, 0.3779, 0.8403], ["N", "2i", 0.2057, 0.3241, 0.3339], ["N", "2i", 0.2237, 0.1592, 0.4692], ["N", "2i", 0.2204, 1.0014, 0.6115], ["N", "2i", 0.4823, 0.3915, 0.6215]], "relaxed_in": "r²SCAN+rVV10", "starting_structure": "a measured one from the Crystallography Open Database"}, "ground_state": {"method": "r²SCAN+rVV10", "program": "dft", "energy_above_hull_meV_per_atom": 129, "magnetic_order": "none"}, "notes_on_the_results": {"notes": ["Without the coupling, neither edge is a threefold level that lies clear of the other bands, so no split-off energy is given.", "The remaining notes are on the crystal's structure and ground state.", "The crystal's relaxation moved far from the starting structure.", "Its cell's b ends 7% shorter than in the measured structure from which it began. The calculation leaves out thermal and zero-point expansion."]}, "run_times": {"this_property": ["r²SCAN single point, 2 runs (62 atoms): 7 s (20 k-points) and 32 s (84 k-points) on 16 vCPUs (Intel Xeon).", "r²SCAN single point with band energies, 2 runs (62 atoms, 20 k-points): 24 s (bands at 39 k-points) and 40 s (bands at 81 k-points) on 16 vCPUs (Intel Xeon).", "r²SCAN+SOC single point with band energies (62 atoms, 20 k-points, with a search for the band edges over many further k-points): 53 s on 16 vCPUs (Intel Xeon).", "Together these used 42 vCPU-minutes."]}}